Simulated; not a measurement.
{"series": "Al(dmap)(CH3)2* → Al(CH3)2* + dmap* (dmap is 1-dimethylamino-2-propoxide, C5H12NO) on NiAl(110)", "what_changes": "the layer that covers the face", "about": "These values are gathered from the members' own records, and the series may have further members that aren't given here. A pair of members is compared in the methods that have both. The methods disagree on it if two put it in opposite orders, each by more than any stated margin, and it's otherwise too close to tell if one is within that margin. Signs are counted likewise. A percentage is null where the mean size is within the margin. Agreement between methods doesn't show that they're right.", "quantities": [{"quantity": "the top above the free molecule, in eV", "methods_and_checks": ["Plane-wave PAW DFT. rev-vdW-DF2 made the structures and vibrations, from starts that learned potentials proposed, and r²SCAN+rVV10, optB88-vdW and RPBE are single points on those structures. optB88-vdW is close kin to rev-vdW-DF2, so their agreement shows little. RPBE has no dispersion, so it binds large fragments too weakly, to the slab and to each other. A star marks what is adsorbed. Energies are electronic, with no zero-point energy unless they say so. PET-MAD ran with D3 dispersion. A covered cell keeps its whole layer, and no barrier to getting through that is counted. Against 15 barriers of small molecules on Ru, Rh, Ir and NiAl, derived from measurements (three are those of functionals that match molecular beams, one of them RPBE), the mean absolute error was 0.41 eV (46% of the mean size) in rev-vdW-DF2, 0.50 (55%) in r²SCAN+rVV10, 0.35 (39%) in optB88-vdW and 0.16 (18%) in RPBE. On average rev-vdW-DF2 put the 7 from the gas 0.56 eV (77%) too low, the 5 splittings on the surface 0.29 eV (31%) too low and the 3 recombinations 0.28 eV (22%) too high. In rev-vdW-DF2, 29 differences between them of over 0.2 eV (0.87 on average) were 58% off, and 86% had the right sign. So rev-vdW-DF2 missed our pass mark (0.2 eV and 25%, with differences under 50% off and 85% right in sign). RPBE met it. Trends between faces are barely tested. No measured case had a halogen, a precursor or a large ligand, or was on Mo or a silicide. That check is of clean faces. Among spectators only two values were checked, water's binding among O on Ru and CO's barrier to burning among O on Rh (with 0.44 of a layer, against the measured 0.5), and the mean absolute error was 0.18 eV (20% of the mean size) in rev-vdW-DF2, 0.33 (37%) in r²SCAN+rVV10, 0.18 (21%) in optB88-vdW and 0.27 (30%) in RPBE. These are too few for a pass."], "members": [{"member": "none", "r²SCAN+rVV10": -0.27, "optB88-vdW": -0.24, "RPBE": 1.31}, {"member": "dmap*, 4 in the cell, or 2.4 a nm² (dmap is 1-dimethylamino-2-propoxide, C5H12NO)", "note": "Its own record lists doubts. ", "rev-vdW-DF2": 1.27, "r²SCAN+rVV10": 1.07, "optB88-vdW": 1.01, "RPBE": 3.21}]}]}